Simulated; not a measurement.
{"material": "amorphous SiO₂/largely crystalline HfO₂ with an oxide layer of 50% Sm and 50% Te", "family": "dipole layers between amorphous silica and largely crystalline hafnia", "design": {"dopant": "Sm", "codopant": "Te", "share": 50}, "added_cations_1e14_per_cm2": {"Sm": 3.63, "Te": 3.63}, "method": "Learned potentials made this structure. NEP89 quenched the two films, and PET-MAD relaxed them, and then, with every mass set to 25 u, melted the middle of the stack at 5000 K, held it at 3200 K for 4.5 ps, cooled it to 1400 K in 9 ps and then to 100 K, and relaxed it. r²SCAN in our DFT code at 500 eV (PAW, Γ point, dipole correction) then relaxed it for up to 12 steps, towards 0.12 eV/Å. Atoms tagged 0 stayed where the potentials put them, and those tagged 2 moved as one body. The undoped stacks' and crystalline oxides' values were calculated beforehand in our DFT code, with the same PAW files. A threshold shift is the vacuum step of a blank, which is the same stack with a layer of HfO₂, less this stack's. The learned potential is poor for open 4f shells, so it melted Y in place of Sm, and only the DFT relaxation tells the two apart. There Sm is trivalent, with its 4f electrons held in the core, so their levels are left out of the gap.", "check_against_measurements": "This method missed its check: for six elements, differences between mean shifts were 0.32 V off, where 0.25 was allowed and predicting no change gives 0.44. That supports a large change's direction, and not its size. The other quantities are unchecked. No measured shift was compared for Sm. No measured shift was compared for Te.", "limits": "There is no silicon channel, gate metal or fixed charge, and the layer was put at the interface by hand. The potentials have no explicit long-range electrostatics. PET-MAD's energies favour large dipoles more than r²SCAN's do, so it probably exaggerates differences between layers. The slab's free faces can set its gap. The melt's height is fixed by an assumed volume for each oxide, which the added thickness mostly repeats.", "note": "This is one small glass. Its step scatters from glass to glass by 0.6 to 1.2 V, depending on the layer, so only the mean of many is a prediction. A state's shares are as our DFT code divides it among the atoms, and another division would give other shares.", "caution": "Some of these results are doubtful; see the notes after them.", "zero_of_the_shifts": "The blank only adds HfO₂ to HfO₂, which should shift nothing, yet its vacuum step lies 0.26 ± 0.05 V from that of the stack with no layer, for an unknown cause. So the zero of these shifts is unsure by about that much, and those from the blank were mostly more negative than the measured ones.", "threshold_shift_of_all_cells_V": {"mean": -0.492, "standard_error": 0.078, "cells": 128, "mean_from_the_stack_with_no_layer": -0.228}, "r2SCAN": {"vacuum_step_hafnia_less_silica_eV": -1.335, "slab_gap_eV": 3.701, "highest_filled_state_shares": {"O": 0.79, "Si": 0.01, "Hf": 0.02, "Te": 0.17, "Sm": 0.01}, "lowest_empty_state_shares": {"O": 0.42, "Si": 0.0, "Hf": 0.1, "Te": 0.45, "Sm": 0.02}, "threshold_shift_V": 0.319, "largest_force_left_eV_per_angstrom": 0.078, "dopants": {"Sm": {"effective_coordination_number": 6.1, "oxygen_bond_angstrom": 2.346, "share_of_its_oxygens_on_Si": 0.05, "share_of_its_oxygens_on_Hf": 0.71}, "Te": {"effective_coordination_number": 3.15, "oxygen_bond_angstrom": 1.904, "share_of_its_oxygens_on_Si": 0.08, "share_of_its_oxygens_on_Hf": 0.54}}, "Si_O_Si_bridges": 46, "oxygens_on_one_Si": 4, "O_O_bonds": 0}, "structure_from_the_learned_potentials": {"cell_angstrom": [10.5, 10.5, 30.0], "elements": "O Si O O O Si Si Si Si O O Si O O O O Si O O O O O O Si O Si O O O O O Si O O O O Si O O Si O O Si O Si Si O O O Si Si Si Si O Si Si O Si O O O Si Si O O O O O O O O O O Hf O O O Hf Hf Hf O O O Hf O O O O Hf Hf Hf Hf O Hf Hf O O O O O Hf Hf O O O Hf Hf Hf O O O O O O O Hf O O O O O O O Hf O O Hf Hf Hf O O Hf O O O O Hf O O O O O O Hf O Te O Te Sm O O O Sm Te Sm O O O O O O O O O Sm Te", "tags": "1001110111111100000110001101011101111010101110000101000111010000011100012222111221212111111121221122212122212222111211122112121221112211221122121111111111111111111111", "positions_angstrom": [[4.7, 9.592, 12.224], [4.524, 10.298, 5.961], [1.972, 4.996, 6.507], [3.622, 0.125, 10.019], [2.092, 4.811, 10.82], [4.321, 3.131, 12.28], [3.104, 3.962, 7.078], [0.018, 6.917, 12.537], [6.192, 8.974, 12.454], [1.053, 8.863, 10.129], [0.44, 3.159, 12.461], [0.959, 9.378, 11.684], [4.057, 1.555, 12.266], [7.187, 4.575, 10.958], [4.598, 0.019, 7.599], [3.506, 0.895, 5.298], [0.924, 6.164, 6.972], [7.426, 4.479, 6.354], [9.435, 8.549, 8.671], [0.867, 5.589, 12.932], [7.35, 10.038, 12.1], [1.912, 10.171, 6.903], [0.801, 6.593, 8.542], [9.848, 1.529, 6.306], [1.131, 8.108, 12.644], [9.448, 2.824, 13.071], [3.828, 8.836, 5.737], [8.735, 1.784, 12.046], [4.62, 3.964, 6.41], [3.013, 3.816, 13.014], [4.382, 6.313, 10.216], [0.062, 7.683, 9.541], [3.237, 8.404, 8.256], [5.823, 3.254, 12.886], [6.195, 5.674, 13.283], [1.952, 6.494, 20.804], [3.645, 0.154, 11.639], [7.57, 10.186, 7.554], [0.613, 1.904, 18.029], [2.565, 8.672, 6.781], [10.016, 10.033, 11.971], [9.697, 3.078, 6.712], [6.912, 4.447, 12.546], [6.316, 7.66, 11.533], [5.703, 7.284, 10.085], [2.15, 1.126, 6.181], [9.974, 0.565, 7.619], [9.91, 5.659, 6.589], [6.497, 2.114, 6.942], [3.552, 4.907, 10.077], [7.138, 0.727, 6.371], [8.664, 0.271, 11.498], [8.919, 4.444, 7.06], [8.658, 4.427, 8.679], [4.135, 9.626, 8.884], [7.269, 4.947, 9.402], [5.376, 8.739, 9.453], [1.604, 4.318, 12.309], [6.092, 4.233, 8.557], [2.124, 10.406, 12.085], [2.488, 2.455, 7.077], [8.942, 10.105, 8.437], [6.124, 3.7, 7.013], [1.508, 7.546, 6.298], [8.492, 1.073, 5.526], [6.906, 6.535, 9.277], [8.622, 0.265, 9.883], [10.027, 6.936, 10.92], [3.309, 4.565, 8.543], [6.03, 0.002, 5.425], [0.724, 1.404, 5.448], [4.415, 3.735, 10.788], [3.715, 2.715, 22.884], [5.465, 3.832, 23.165], [0.218, 5.242, 22.683], [5.458, 5.203, 24.634], [5.45, 6.821, 17.081], [7.006, 5.468, 17.512], [7.377, 5.202, 20.593], [7.218, 1.249, 24.275], [7.216, 10.492, 22.693], [0.199, 7.308, 19.313], [1.964, 10.453, 24.647], [5.739, 6.765, 14.839], [7.212, 7.966, 22.876], [5.482, 9.375, 21.003], [1.975, 9.327, 21.021], [0.494, 4.248, 19.054], [2.134, 7.998, 19.432], [3.779, 0.24, 20.461], [0.107, 5.586, 20.55], [1.984, 2.89, 19.406], [3.703, 5.243, 22.684], [7.194, 0.084, 20.566], [8.969, 3.831, 23.168], [8.962, 5.206, 24.635], [0.764, 9.802, 18.774], [5.466, 4.479, 21.091], [8.97, 10.453, 24.645], [5.466, 10.454, 24.648], [5.463, 9.084, 23.175], [3.668, 5.305, 20.588], [3.712, 10.491, 22.691], [3.589, 4.097, 18.958], [0.218, 2.716, 22.886], [3.709, 6.494, 24.269], [1.966, 3.833, 23.172], [0.144, 0.151, 20.605], [0.217, 10.494, 22.687], [0.211, 7.968, 22.879], [5.469, 2.396, 24.695], [1.958, 7.646, 24.698], [9.008, 4.008, 20.984], [8.777, 7.968, 17.221], [3.371, 1.495, 18.888], [3.716, 1.246, 24.275], [8.4, 4.11, 13.144], [8.864, 6.611, 21.035], [6.004, 3.967, 16.622], [1.968, 2.396, 24.702], [5.463, 7.644, 24.697], [6.703, 6.831, 19.383], [5.663, 1.281, 20.099], [7.21, 6.496, 24.264], [8.705, 4.179, 16.61], [7.208, 5.242, 22.679], [5.36, 8.221, 18.58], [8.963, 9.084, 23.171], [0.217, 1.245, 24.275], [9.008, 9.28, 20.943], [8.732, 5.644, 18.726], [8.722, 7.736, 19.282], [7.219, 2.717, 22.881], [8.959, 7.646, 24.696], [7.26, 9.396, 18.9], [2.055, 4.013, 21.098], [1.961, 9.084, 23.172], [3.711, 7.967, 22.885], [7.436, 6.166, 15.647], [1.103, 5.749, 15.824], [1.962, 5.204, 24.645], [8.966, 2.396, 24.702], [8.971, 1.211, 20.057], [0.211, 6.498, 24.268], [6.186, 8.507, 14.015], [2.793, 6.022, 16.518], [2.369, 7.678, 17.35], [7.655, 2.876, 15.621], [9.109, 3.15, 18.705], [1.716, 1.376, 20.745], [3.711, 6.633, 14.972], [7.854, 1.754, 17.2], [5.2, 2.632, 18.279], [1.16, 0.291, 17.178], [7.986, 9.985, 16.718], [6.828, 0.49, 15.014], [4.01, 6.963, 19.501], [3.715, 9.408, 18.986], [4.606, 1.557, 16.393], [10.117, 10.379, 16.283], [5.673, 9.448, 16.832], [9.415, 7.111, 13.668], [9.427, 2.318, 14.619], [6.958, 3.906, 19.012], [9.576, 6.47, 15.704], [5.03, 0.065, 15.4]]}, "structure_after_r2SCAN": {"cell_angstrom": [10.5, 10.5, 30.0], "elements": "O Si O O O Si Si Si Si O O Si O O O O Si O O O O O O Si O Si O O O O O Si O O O O Si O O Si O O Si O Si Si O O O Si Si Si Si O Si Si O Si O O O Si Si O O O O O O O O O O Hf O O O Hf Hf Hf O O O Hf O O O O Hf Hf Hf Hf O Hf Hf O O O O O Hf Hf O O O Hf Hf Hf O O O O O O O Hf O O O O O O O Hf O O Hf Hf Hf O O Hf O O O O Hf O O O O O O Hf O Te O Te Sm O O O Sm Te Sm O O O O O O O O O Sm Te", "tags": "1001110111111100000110001101011101111010101110000101000111010000011100012222111221212111111121221122212122212222111211122112121221112211221122121111111111111111111111", "positions_angstrom": [[4.756, 9.614, 12.243], [4.524, 10.298, 5.961], [1.972, 4.996, 6.507], [3.67, 0.138, 10.027], [2.154, 4.893, 10.845], [4.403, 3.16, 12.268], [3.104, 3.962, 7.078], [0.132, 6.926, 12.485], [6.246, 8.977, 12.432], [1.088, 8.892, 10.07], [0.592, 3.136, 12.38], [1.046, 9.364, 11.64], [4.126, 1.585, 12.26], [7.229, 4.584, 10.943], [4.598, 0.019, 7.599], [3.506, 0.895, 5.298], [0.924, 6.164, 6.972], [7.426, 4.479, 6.354], [9.435, 8.549, 8.671], [0.902, 5.566, 12.987], [7.394, 10.038, 12.048], [1.912, 10.171, 6.903], [0.801, 6.593, 8.542], [9.848, 1.529, 6.306], [1.317, 8.051, 12.523], [9.624, 2.776, 13.008], [3.828, 8.836, 5.737], [8.888, 1.722, 12.031], [4.62, 3.964, 6.41], [3.114, 3.861, 13.018], [4.417, 6.326, 10.19], [0.085, 7.704, 9.521], [3.237, 8.404, 8.256], [5.903, 3.31, 12.869], [6.545, 5.688, 13.366], [2.611, 6.577, 20.865], [3.706, 0.179, 11.649], [7.57, 10.186, 7.554], [1.336, 2.023, 18.008], [2.565, 8.672, 6.781], [10.069, 9.927, 11.97], [9.697, 3.078, 6.712], [7.066, 4.43, 12.538], [6.325, 7.652, 11.526], [5.73, 7.296, 10.066], [2.15, 1.126, 6.181], [9.974, 0.565, 7.619], [9.91, 5.659, 6.589], [6.497, 2.114, 6.942], [3.593, 4.924, 10.066], [7.138, 0.727, 6.371], [8.745, 0.218, 11.49], [8.919, 4.444, 7.06], [8.658, 4.427, 8.679], [4.135, 9.626, 8.884], [7.275, 4.954, 9.39], [5.391, 8.744, 9.436], [1.703, 4.341, 12.316], [6.092, 4.233, 8.557], [2.174, 10.423, 12.066], [2.488, 2.455, 7.077], [8.942, 10.105, 8.437], [6.124, 3.7, 7.013], [1.508, 7.546, 6.298], [8.492, 1.073, 5.526], [6.931, 6.544, 9.259], [8.674, 0.26, 9.882], [10.094, 6.934, 10.9], [3.309, 4.565, 8.543], [6.03, 0.002, 5.425], [0.724, 1.404, 5.448], [4.451, 3.742, 10.766], [4.374, 2.79, 22.918], [6.124, 3.907, 23.199], [0.877, 5.317, 22.717], [6.117, 5.278, 24.668], [5.97, 6.969, 17.157], [7.536, 5.62, 17.548], [8.016, 5.293, 20.622], [7.877, 1.324, 24.308], [7.874, 10.567, 22.727], [0.842, 7.399, 19.396], [2.623, 10.528, 24.68], [6.177, 6.808, 14.912], [7.871, 8.041, 22.91], [6.136, 9.408, 21.005], [2.628, 9.418, 21.057], [1.172, 4.38, 19.094], [2.776, 8.056, 19.477], [4.419, 0.289, 20.516], [0.767, 5.681, 20.608], [2.623, 2.98, 19.458], [4.362, 5.318, 22.717], [7.863, 0.138, 20.591], [9.628, 3.906, 23.202], [9.621, 5.28, 24.669], [1.406, 9.897, 18.796], [6.118, 4.548, 21.128], [9.629, 10.528, 24.679], [6.124, 10.529, 24.682], [6.122, 9.159, 23.209], [4.321, 5.381, 20.631], [4.371, 10.566, 22.725], [4.219, 4.174, 19.014], [0.876, 2.791, 22.92], [4.368, 6.569, 24.303], [2.624, 3.908, 23.206], [0.782, 0.217, 20.636], [0.876, 10.568, 22.721], [0.87, 8.042, 22.912], [6.128, 2.471, 24.728], [2.616, 7.721, 24.732], [9.652, 4.102, 20.99], [9.505, 8.099, 17.222], [3.991, 1.538, 18.974], [4.375, 1.321, 24.308], [8.569, 4.046, 13.049], [9.5, 6.681, 21.015], [6.477, 4.186, 16.623], [2.627, 2.47, 24.736], [6.122, 7.718, 24.73], [7.35, 6.92, 19.399], [6.313, 1.326, 20.194], [7.869, 6.571, 24.298], [9.154, 4.264, 16.473], [7.867, 5.317, 22.713], [5.988, 8.345, 18.66], [9.622, 9.159, 23.205], [0.876, 1.32, 24.309], [9.648, 9.355, 20.992], [9.366, 5.761, 18.615], [9.383, 7.817, 19.251], [7.878, 2.792, 22.915], [9.618, 7.721, 24.729], [7.914, 9.48, 18.901], [2.712, 4.095, 21.145], [2.62, 9.159, 23.206], [4.37, 8.042, 22.918], [7.929, 6.408, 15.718], [1.688, 5.607, 15.907], [2.621, 5.279, 24.679], [9.625, 2.471, 24.735], [9.612, 1.261, 20.03], [0.87, 6.573, 24.302], [6.35, 8.552, 13.996], [3.329, 5.97, 16.642], [2.883, 7.636, 17.421], [7.992, 2.99, 15.596], [9.747, 3.268, 18.637], [2.29, 1.483, 20.79], [4.177, 6.592, 15.08], [8.226, 1.89, 17.177], [5.853, 2.666, 18.306], [1.85, 0.383, 17.22], [8.595, 10.096, 16.629], [7.268, 0.54, 14.941], [4.665, 7.051, 19.577], [4.32, 9.481, 19.02], [5.158, 1.709, 16.332], [10.79, 10.6, 16.33], [6.201, 9.63, 16.92], [9.591, 7.222, 13.64], [9.67, 2.313, 14.566], [7.581, 4.05, 19.021], [10.148, 6.483, 15.667], [5.507, 0.141, 15.442]]}, "notes_on_the_results": {"known_limit": "Where our DFT code holds a lanthanide's 4f shell in the core, it uses pslibrary's PAW files with an added f projector. That projector was set by agreement with VASP, so a repeat in VASP isn't wholly independent. "}, "run_times": ["melt and quench of 2 cells with the learned potential PET-MAD, 64 runs (166 atoms): 2,149 to 7,914 s each on 4 vCPUs (AMD EPYC, Intel Xeon).", "r²SCAN relaxation in our DFT code, 128 runs (166 atoms): 129 to 959 s each on 16 vCPUs (AMD EPYC, Intel Xeon).", "HSE06 single point in our DFT code, 4 runs (166 atoms): 522 to 1,186 s each on 16 vCPUs (AMD EPYC, Intel Xeon)."]}